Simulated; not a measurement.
{"formula": "Mo2Ru5GaB2", "space_group": "P4/mbm", "property": "optical response and colour of a metal", "method": {"name": "r²SCAN", "program": "dft", "known_error": "In our tests on 21 metals, its reflectance near 633 nm missed the measured one by 4 percentage points in the median, but by 19 to 28 in copper, TiN and AuAl₂, and in an earlier test by 38 in VN."}, "notes": ["The spectrum is that of independent particles, without local fields or spin–orbit coupling. The free electrons' damping isn't calculated, but taken as 0.1 eV. The transitions between bands are smeared by 0.1 eV, and their lifetimes, which would smooth peaks and dips, are left out.", "A reflectance is a flat surface's at normal incidence, and the colour is that of its mirror reflection in daylight. They and ε are means over polarisations. The film is free-standing and has that mean ε, and the sunlight is AM1.5G. The sphere is far smaller than the wavelength, and a value for a range is a mean over photon energy.", "The lowest plasmon is taken as the first energy at which ε₁ rises through zero with an ε₂ under 2, or under 5 if that zero is sharp. The strongest peak of energy loss can lie far higher. Over 8 eV ε₁ often grazes zero, so the plasmon can be many eV wide, and another zero could have counted. Its energy hasn't been tested against measurement."], "caution": "Some of these results are doubtful; see the notes after them.", "structure": {"cell": {"a": 9.259, "c": 2.891}, "sites": [["Mo", "4g", 0.1783, 0.6783, 0], ["Ru", "2c", 0, 0.5, 0.5], ["Ru", "8j", 0.0673, 0.2163, 0.5], ["Ga", "2a", 0, 0, 0], ["B", "4g", 0.3749, 0.8749, 0]], "relaxed_in": "r²SCAN", "starting_structure": "a calculated one from the Alexandria database"}, "values": {"unscreened_plasma_energy_of_free_electrons_eV": 3.25, "least_unscreened_plasma_energy_over_polarisations_eV": 1.38, "polarisation_of_plasmon_and_onset": "along c", "lowest_plasmon_eV": 9.45, "interband_onset_eV": null, "reflectance_percent": {"450 nm": 56, "550 nm": 55, "633 nm": 59, "650 nm": 59}, "permittivity_at_633_nm": {"ε1": 5.6, "ε2": 32}, "interband_ε2": {"0.5 eV": 49, "0.75 eV": 27, "1 eV": 30, "1.25 eV": 40, "1.5 eV": 43, "2 eV": 31, "3 eV": 25, "5 eV": 12}, "colour_CIELAB": {"L*": 80, "a*": 2, "b*": 0, "C*": 2}, "sunlight_absorbed_by_an_opaque_piece_percent": 41, "daylight_through_a_10_nm_film_percent": 15, "width_of_hyperbolic_range_eV": 0.0, "absorption_of_a_small_sphere_in_water_um2_per_um3": {"400 to 700 nm": 8.7, "700 to 1350 nm": 2.7}, "mean_interband_ε2_from_800_to_2500_nm": 36}, "ground_state": {"method": "r²SCAN", "program": "dft", "energy_above_hull_meV_per_atom": 0, "magnetic_order": "none"}, "notes_on_the_results": {"notes": ["The free electrons' plasma energy is 3.25 eV (1.4 across c and 5.3 along c). The plasmon is given for light polarised along c, where the crystal conducts best. That polarisation's ε₁ first rises through zero at 0.81 eV, but with an ε₂ of 37 that is too damped to count as a plasmon. The lowest zero that is sharp, or has little loss, is the plasmon at 9.45 eV.", "Up to 8 eV, the mean ε₂ of the transitions between bands has a local peak of 43 at 1.4 eV. For light polarised along c, the ε₂ of the transitions between bands is already over 1 at 0.3 eV, the lowest energy that is looked at, so no onset is given. A clear window, in which it stays under 1 just above the plasmon, is looked for only where the plasmon lies under 5 eV.", "At 633 nm, by axis, ε is 8.7 + 35i across c and −0.68 + 25i along c.", "The absorption of a small sphere of it in water has no strong, clear peak between 0.5 and 5 eV, but rises to 42 μm² per μm³ by 5 eV. The sphere's plasmon needs ε₁ near −3.5 and a small ε₂.", "From 2.90 eV to 3.61 eV, ε₁ is negative for one polarisation and positive for another, and that is the widest of several such stretches. But to count as hyperbolic it has to be larger in size than ε₂ in both, and no such range is 0.05 eV wide. Within that stretch it comes nearest at 3.47 eV, where ε is −1.1 + 21i across c and 1.4 + 27i along c.", "Its free electrons move almost only along one direction. Such a metal often opens a gap by a Peierls distortion, which needs a larger cell or less symmetry than the relaxation allows."]}, "run_times": {"this_property": ["r²SCAN single point with independent-particle optics (20 atoms, 256 k-points, 279 bands, k·p interpolation between the k-points): 2.6 min on 4 vCPUs (AMD EPYC)."]}}